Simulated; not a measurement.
{"formula": "AgAlO2", "space_group": "Pna2_1", "property": "point defect", "of": {"defect": "Al vacancy"}, "method": {"name": "r²SCAN supercell at one k-point, searched from several starting structures in PBEsol, corrected for its size, and set against HSE06's band edges", "program": "VASP 6.6.1, with our DFT code for the band edges and the permittivity, and pydefect 0.10.1 for the correction", "known_error": "This sort of defect wasn't checked systematically, but donors' levels deeper than 0.1 eV were 0.4 eV from measured ones on average, and anion vacancies' 0.6 eV, and localised holes were up to 0.8 eV too deep; formation energies were 0.5 eV off for Schottky and Frenkel pairs, nearly all in halides, and a like calculation of neutral oxygen vacancies was 0.8 eV off."}, "notes": ["Charges from +1 to −3 were calculated, in a supercell of 64 atoms whose images lie 10.3 Å apart. There, at one mean-value k-point, away from Γ, VASP relaxed 43 defect structures with PBEsol, and then, with r²SCAN, the best at each charge that the defect held. A relaxation stops, often at its first step in the second functional, once it is predicted to gain under 4 meV more in the first or 8 meV in the second, and that gain is counted. One that runs out of steps may have up to 50 meV left. The size correction (after Kumagai and Oba) uses a static permittivity of 7.6 to 9.8 by axis.", "The remaining notes are on the crystal's structure and ground state.", "A real form can lie above another if it is made at high pressure or temperature. DFT can also misrank two forms, as r²SCAN puts rutile above anatase, and hcp Co above bcc.", "r²SCAN puts Cu's and Ag's filled d levels too high, so such a compound's gap is typically 0.8 to 1.5 eV too narrow, and can close."], "caution": "Some of these results are doubtful; see the notes after them.", "structure": {"cell": {"a": 5.395, "b": 6.97, "c": 5.417}, "sites": [["Ag", "4a", 0.053, 0.135, 0], ["Al", "4a", 0.0643, 0.6245, -0.0002], ["O", "4a", 0.0313, 0.5682, 0.3145], ["O", "4a", 0.1217, 0.1735, 0.4355]], "relaxed_in": "r²SCAN", "starting_structure": "a measured one from the Crystallography Open Database"}, "values": {"host_band_gap_eV": 2.39, "stable_charges": null, "transition_levels": [{"charges": "0/-1", "above_valence_band_eV": null, "below_conduction_band_eV": null}, {"charges": "-1/-2", "above_valence_band_eV": null, "below_conduction_band_eV": null}], "formation_energy_with_fermi_level_at_valence_band_top_eV": {"0": null, "-1": null, "-2": 7.09, "-3": 9.75}, "formation_energy_with_fermi_level_in_mid_gap_eV": null, "growth_for_these_energies": {"chemical_potentials_from_elements_at_0_K_eV": {"Al": -7.81}, "in_equilibrium_with": ["the phases into which the crystal would decompose, in its place", "solid Ag₂O from the Materials Project", "solid Al₂O₃ from the Materials Project", "solid Ag₃O from the Materials Project"]}, "unpaired_electrons": {"0": 3, "-1": 2, "-2": null}}, "ground_state": {"method": "r²SCAN", "program": "our DFT code", "energy_above_hull_meV_per_atom": 83, "magnetic_order": "none"}, "notes_on_the_results": {"notes": ["Aligned by the mean electrostatic potential, HSE06's valence-band top lies 0.87 eV below r²SCAN's, and its conduction-band bottom 0.27 eV above r²SCAN's, whose gap is 1.25 eV with the supercell's settings. Unless it is said below, a deep level stays put while those edges move, so its depth changes by that edge's shift.", "The level (−1/−2) isn't settled, since if the localised hole comes out too deep, it comes out too near the valence band. It isn't known whether the defect can turn positive.", "At a charge of −3, one Ag atom nearby moves 1.2 Å towards the site, and then has 4 O at 2.18 to 2.51 Å, while 2 other Ag atoms move 0.7 to 1.1 Å towards the site. At a charge of −1, with two unpaired electrons and 65% of the atoms' spin on three Ag and three O, one Ag atom nearby moves 1.4 Å towards the site, and then has 3 O at 2.09 to 2.37 Å, while one other Ag atom moves 0.9 Å towards the site. At a charge of 0, with three unpaired electrons and 69% of the atoms' spin on four Ag and four O, one Ag atom nearby moves 1.4 Å towards the site, and then has 3 O at 2.05 to 2.35 Å, while one other Ag atom moves 0.8 Å towards the site. At a charge of −2 the defect has the localised hole. 52% of its orbital is on one Ag, with 26% in all on two O and 6% on another Ag nearby. The first Ag's 4 bonds to O, of 2.18 to 2.51 Å, change by between −0.33 and +0.07 Å. The Ag moves 0.42 Å relative to those neighbours.", "By these energies the crystal can't form from O₂ at 1000 K and 1 bar (−1.10 eV for O), so, of the growths that its competing phases allow, the one that needs the least of that gas is taken, whether or not it is the best. These energies put the crystal 24 meV per atom above its competing phases of other formulas, which is within the functional's error, so it is taken as level with them, which narrows the chemical potentials' range or fixes them.", "The following capture's numbers are only for information, and aren't settled, since the energy of one of its two charges isn't. At a charge of −1 the defect can capture a hole from the valence-band top, which frees 1.36 eV. The atoms then move, by 1.6 amu^½ Å in mass-weighted distance, and give 0.33 eV to phonons, so the emission peaks at 1.03 eV. Of that relaxation, 0.25 eV is the correction for the cell's size, mostly for the ions' polarisation beyond it. The motion and its forces are only those within the cell. They relax too little within the cell for the phonons' energy to be told from noise, but by a classical estimate the band is 0.31 eV wide at half its height at 300 K. As it came, that energy is 49 meV, for a Huang–Rhys factor of 6.7, which is only for information. The two states' parabolas cross 0.80 eV up, which is the classical barrier to capture without light. Any error in HSE06's gap passes into these energies. With so little relaxation the barrier can't be told from noise either. The hole is taken from its band's edge, though by this method it first traps itself in this crystal, by 0.63 eV, which would lower the zero-phonon line by as much. In our tests in GaN, this method's emission peaks were 0.15 to 0.9 eV too low.", "At a charge of +1 at least one starting structure didn't settle, or rearranged the whole cell, and is left out. At a charge of −1 or above, the vacancy's holes can bond the anions around it in many ways. So further starting structures brought those anions together, or moved one towards the empty site. The most promising new structures, if any, were also relaxed in r²SCAN, and count where it finds them clearly lower. A still lower one isn't ruled out.", "This method gives each carrier all of its band edge's move from r²SCAN to HSE06, or none of it, though a carrier may really take a part. Carriers that several atoms near the defect share are given none, which may leave the calculated state too low at a charge of +1, 0 and −1. So the energy at a charge of +1, 0 or −1 turns on that, and isn't settled. That leaves the list of stable charges, the formation energy in mid-gap and the levels (0/−1) and (−1/−2) unsettled.", "By this method a hole also traps itself in the perfect crystal, by 0.63 eV, so no more than the rest of its depth binds it to the defect.", "These numbers aren't settled, and are only for information. The charges that came out stable are 0, −1 and −2. With the Fermi level at the valence-band top, the formation energy came out at 3.79 eV at a charge of +1, 3.77 eV at 0 and 5.13 eV at −1.", "The size correction reaches 2.5 eV, so the energy at a charge of −3 is less sure. Each charge's spin was chosen at a k-point that splits degenerate levels, and in PBEsol unless another came close there, so a higher one may be the true one. Only the nearest neighbours are listed, so longer bonds may be left out.", "Separate calculations, on this crystal or similar ones, suggest that, at a charge of −2, the vacancy may have a lower structure than this search found, in which an atom of another element has left its own site for the empty one. So the values that this is estimated to change most aren't given, and others may be off by some tenths of an eV. The other values and notes are for the structures that were found, which may persist behind a barrier that wasn't calculated.", "The remaining notes are on the crystal's structure and ground state.", "The crystal lies 83 meV per atom above another structure of this formula, a measured one (COD 1509232) in space group P6_3/mmc."]}, "run_times": {"this_property": ["Our DFT code, r²SCAN single point (16 atoms, 54 k-points): 9 s on 4 vCPUs (AMD EPYC).", "Our DFT code, HSE06 single point (16 atoms, 90 k-points): 58 s on 16 vCPUs (AMD EPYC).", "Our DFT code, r²SCAN single point with band energies (16 atoms, 108 k-points, bands at 4 k-points): 19 s on 4 vCPUs (AMD EPYC).", "Our DFT code, r²SCAN DFPT Γ-point phonons, permittivity and Born charges with their ground state (16 atoms, 96 k-points, further k-points of its own for the field's response): 84 s on 16 vCPUs (AMD EPYC).", "pydefect, finite-size charge corrections, 55 runs: 2 to 5 s each on 4 vCPUs, summing to 2.1 min.", "Its runs, timed or not, include those on the perfect crystal, and any on an element, but not those behind its hull of competing phases."]}}